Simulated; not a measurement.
{"formula": "Sr5La3Mn4W4O24", "space_group": "P1", "property": "effective masses", "method": {"name": "r²SCAN+U without spin–orbit coupling or phonons, as the bare bands' conductivity masses, averaged over each edge's carriers at 300 K", "program": "The DFT code and BoltzTraP2 26.3.1"}, "notes": ["A carrier's mass is the harmonic mean over directions.", "The distance to the next band is the least at one k-point, among the states within 0.1 eV of the edge.", "A density-of-states mass is that of one band with both spins which would hold as many carriers.", "Spin–orbit coupling on its heavy atoms can change the masses markedly.", "The moments are held in their order, which a real crystal may have lost at 300 K. Another order, even of nearly the same energy, can halve or double a heavy mass.", "The calculated cell is nearly 2 copies of a smaller one. That folds the bands, so the next band can be the same one, brought from another wavevector.", "These masses can depend strongly on the U, and with the same U two codes differed by a quarter in one of our tests. Real carriers in such a crystal may hop as small polarons, which are left out.", "The remaining notes are on the crystal's structure and ground state.", "The gap in r²SCAN+U may be too narrow, but a U on Mo or W can also open a gap in a crystal that is really a metal.", "The magnetic orders were compared without spin–orbit coupling, which is strong on W, and can change which is lowest.", "r²SCAN+U can choose the wrong magnetic order, or give one to a crystal that really has none."], "caution": "Some of these results are doubtful; see the notes after them.", "values": {"electron_mass_mₑ": 1.7, "electron_masses_by_direction_mₑ": {"at 13° from the normal to the bc plane": 1.3, "at 20° from [1−1−1]": 1.4, "at 6° from b": 4.6}, "electron_density_of_states_mass_mₑ": 1.1, "effective_density_of_conduction_states_at_300_K_per_cm3": 2.9e+19, "distance_to_the_next_conduction_band_of_its_spin_eV": 0.09, "distance_to_the_conduction_bottom_of_the_other_spin_eV": 0.24, "hole_mass_mₑ": 7.9, "hole_masses_by_direction_mₑ": {"at 7° from [110]": 5.5, "at 15° from [101]": 6.8, "at 7° from [011]": 20}, "hole_density_of_states_mass_mₑ": 6.2, "effective_density_of_valence_states_at_300_K_per_cm3": 3.9e+20, "distance_to_the_next_valence_band_of_its_spin_eV": 0.03, "distance_to_the_valence_top_of_the_other_spin_eV": 0.44}, "structure": {"cell": {"a": 8.072, "b": 8.109, "c": 9.86, "alpha": 114.73, "beta": 114.41, "gamma": 89.3}, "sites": [["Sr", "1a", 0, 0, 0], ["Sr", "1a", 0.0115, 0.5012, 0.9958], ["Sr", "1a", 0.2136, 0.7222, 0.499], ["Sr", "1a", 0.5019, 0.504, 0.9933], ["Sr", "1a", 0.7135, 0.2167, 0.4977], ["La", "1a", 0.2207, 0.2074, 0.5009], ["La", "1a", 0.5213, 0.9946, 0.0008], ["La", "1a", 0.7276, 0.7129, 0.5033], ["Mn", "1a", 0.1127, 0.1093, 0.7524], ["Mn", "1a", 0.3641, 0.8571, 0.2491], ["Mn", "1a", 0.6109, 0.6034, 0.7459], ["Mn", "1a", 0.8632, 0.3612, 0.2464], ["W", "1a", 0.1136, 0.6087, 0.7485], ["W", "1a", 0.3599, 0.3587, 0.2465], ["W", "1a", 0.6148, 0.1074, 0.7488], ["W", "1a", 0.862, 0.8576, 0.2485], ["O", "1a", 0.0492, 0.4588, 0.5125], ["O", "1a", 0.0485, 0.8295, 0.7058], ["O", "1a", 0.1096, 0.3735, 0.206], ["O", "1a", 0.1278, 0.8514, 0.2915], ["O", "1a", 0.1683, 0.3787, 0.7746], ["O", "1a", 0.1893, 0.7527, 0.9811], ["O", "1a", 0.2807, 0.1835, 0.0136], ["O", "1a", 0.3572, 0.0541, 0.7015], ["O", "1a", 0.3771, 0.5642, 0.2017], ["O", "1a", 0.3421, 0.1511, 0.2934], ["O", "1a", 0.378, 0.6782, 0.7943], ["O", "1a", 0.4524, 0.5255, 0.4793], ["O", "1a", 0.546, 0.9479, 0.5048], ["O", "1a", 0.5452, 0.3247, 0.6988], ["O", "1a", 0.5988, 0.8817, 0.2067], ["O", "1a", 0.6144, 0.3433, 0.2878], ["O", "1a", 0.6649, 0.8871, 0.7908], ["O", "1a", 0.6786, 0.2508, 0.9906], ["O", "1a", 0.7778, 0.7003, 0.017], ["O", "1a", 0.8483, 0.5535, 0.6988], ["O", "1a", 0.8797, 0.083, 0.2137], ["O", "1a", 0.8403, 0.6411, 0.296], ["O", "1a", 0.8642, 0.1666, 0.7914], ["O", "1a", 0.9531, 0.0184, 0.4849]], "relaxed_in": "r²SCAN+U (U = 1.7 eV on Mn and 3 eV on W)", "starting_structure": "a calculated one from the Materials Project"}, "ground_state": {"method": "r²SCAN+U", "program": "dft", "energy_above_hull_meV_per_atom": 17, "magnetic_order": "ferrimagnetic", "kind_of_order_is_decided_in_this_method": false}, "notes_on_the_results": {"notes": ["The remaining notes are on the crystal's structure and ground state.", "The lowest calculated mixture of competing phases rests on the fitted energy of W, with which that metal's compounds are usually off by 0.1 eV for each of its atoms, and seldom by over 0.3. Alloys and other metal-rich compounds of W are left out in r²SCAN+U, and one of them might lower the mixture.", "The magnetic order is undecided, since the lowest states are too close to rank with confidence.", "The gap depends on the order: in r²SCAN+U and on the same k-points, another state, with opposed spins and no net moment, has a gap that is 0.15 eV wider."], "on_the_method": {"known_error": "We have no test on magnets or on bands as narrow as its holes', whose masses depend strongly on the functional and the U, and whose real carriers often hop as small polarons."}}, "run_times": {"this_property": ["r²SCAN+U single point with band energies, 8 runs (40 atoms, 96 k-points, spin-polarised): from 3.5 min (bands at 61 k-points) to 7.7 min (bands at 160 k-points) on 16 vCPUs (AMD EPYC), summing to 47 min.", "BoltzTraP2, band interpolation and Boltzmann transport (40 atoms, 12 bands, 408 irreducible k-points): 11 s on 4 vCPUs (AMD EPYC).", "Together these used 13 vCPU-hours."]}}